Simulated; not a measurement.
{"formula": "PbSnS3", "space_group": "Pnma", "property": "Seebeck coefficient against doping and temperature", "of": {"carriers": "holes"}, "method": {"name": "Boltzmann equation at a constant relaxation time, on r²SCAN's bands with spin–orbit coupling and without rVV10", "program": "The DFT code and BoltzTraP2 26.3.1", "known_error": "In our only tests with gaps over 1 eV in r²SCAN, on three oxides and TiCoSb, whose gaps reach 2.2 eV, it fell short of all 14 measured coefficients, typically by a third. Our checks add no k-points between the lines that a note describes, so a value can occasionally be off by several times what they show, above all where many bands cross near an edge, as in a supercell."}, "notes": ["Each mass is that of one parabolic band with as many holes and the same conductivity or Seebeck coefficient. Those are of the holes alone, and count the undoped crystal's own among them.", "The values without an axis are for grains of all orientations side by side.", "While one sign of carrier conducts, the coefficient depends on how the relaxation time changes with energy, and not on its length. The second set of values has scattering in proportion to the density of states, which in doped crystals missed measurements by more, nearly always falling short, and sometimes had the wrong sign.", "The highest power factor is sought among the dopings of 10¹⁷ to 10²¹ per cm³ that give the coefficient the carriers' own sign, and leave the Fermi level within 0.5 eV of the gap.", "Doping only moves the Fermi level in the static crystal's bands, which is crude at 10²¹ per cm³. Phonon drag and polarons are left out, and whether the crystal can be so doped or so heated isn't calculated."], "caution": "Some of these results are doubtful; see the notes after them.", "structure": {"cell": {"a": 8.783, "b": 3.811, "c": 14.06}, "sites": [["Pb", "4c", -0.0054, 0.25, 0.1729], ["Sn", "4c", 0.1683, 0.25, 0.552], ["S", "4c", 0.0181, 0.25, 0.3947], ["S", "4c", 0.1598, 0.25, 0.9928], ["S", "4c", 0.2852, 0.25, 0.7132]], "relaxed_in": "r²SCAN+rVV10", "starting_structure": "a calculated one from the Materials Project"}, "values": {"net_doping_per_cm3": [1e+18, 1e+19, 1e+20, 1e+21], "seebeck_coefficient_microvolt_per_K": {"300 K": [530, 333, 147, 24], "600 K": [606, 408, 214, 47], "900 K": [611, 449, 252, 76]}, "seebeck_coefficient_with_scattering_by_density_of_states_microvolt_per_K": {"300 K": [489, 295, 126, 5], "600 K": [579, 381, 190, 13], "900 K": [599, 419, 223, 29]}, "seebeck_coefficient_by_axis_microvolt_per_K": {"a": {"300 K": [521, 324, 139, 16], "600 K": [598, 400, 206, 34], "900 K": [627, 438, 242, 57]}, "b": {"300 K": [539, 342, 156, 31], "600 K": [616, 418, 223, 58], "900 K": [617, 460, 264, 90]}, "c": {"300 K": [536, 339, 150, 20], "600 K": [604, 405, 209, 45], "900 K": [520, 443, 247, 77]}}, "conductivity_over_relaxation_time_1e18_per_ohm_m_s": {"300 K": [0.039, 0.39, 3.6, 27], "600 K": [0.034, 0.34, 3.3, 26], "900 K": [0.032, 0.31, 3.0, 23]}, "conductivity_over_relaxation_time_by_axis_1e18_per_ohm_m_s": {"a": {"300 K": [0.059, 0.59, 5.2, 34], "600 K": [0.049, 0.49, 4.6, 32], "900 K": [0.043, 0.42, 4.1, 28]}, "b": {"300 K": [0.045, 0.45, 4.4, 41], "600 K": [0.043, 0.43, 4.3, 38], "900 K": [0.043, 0.41, 4.1, 35]}, "c": {"300 K": [0.012, 0.12, 1.1, 7.5], "600 K": [0.011, 0.11, 1.0, 7.1], "900 K": [0.01, 0.094, 0.91, 6.5]}}, "undoped_seebeck_coefficient_microvolt_per_K": {"600 K": -142, "900 K": -106}, "undoped_seebeck_coefficient_with_scattering_by_density_of_states_microvolt_per_K": {"600 K": 194, "900 K": 171}, "undoped_seebeck_coefficient_by_axis_microvolt_per_K": {"a": {"600 K": 772, "900 K": 443}, "b": {"600 K": -271, "900 K": -169}, "c": {"600 K": -794, "900 K": -561}}, "undoped_conductivity_over_relaxation_time_1e18_per_ohm_m_s": {"600 K": 0.00012, "900 K": 0.0091}, "undoped_conductivity_over_relaxation_time_by_axis_1e18_per_ohm_m_s": {"a": {"600 K": 9e-05, "900 K": 0.0072}, "b": {"600 K": 0.00017, "900 K": 0.013}, "c": {"600 K": 9.3e-05, "900 K": 0.0069}}, "undoped_carriers_of_each_sign_per_cm3": {"600 K": 1600000000000000.0, "900 K": 1.3e+17}, "fermi_level_below_the_valence_band_top_eV": {"300 K": [-0.1, -0.04, 0.04, 0.28], "600 K": [-0.25, -0.13, 0.01, 0.27], "900 K": [-0.42, -0.24, -0.05, 0.24]}, "conductivity_mass_in_electron_masses": {"300 K": [0.73, 0.73, 0.79, 1.0], "600 K": [0.82, 0.82, 0.85, 1.1], "900 K": [0.91, 0.91, 0.94, 1.2]}, "seebeck_mass_in_electron_masses": {"300 K": [1.3, 1.3, 1.3, 0.79], "600 K": [1.2, 1.2, 1.2, 0.79], "900 K": [1.1, 1.1, 1.1, 0.87]}, "highest_power_factor_over_relaxation_time_1e10_W_per_m_K2_s": {"300 K": 7.8, "600 K": 16, "900 K": 23}, "doping_at_that_power_factor_per_cm3": {"300 K": 8e+19, "600 K": 2e+20, "900 K": 3e+20}, "seebeck_coefficient_at_that_power_factor_microvolt_per_K": {"300 K": 161, "600 K": 167, "900 K": 173}, "gap_of_these_bands_eV": 1.19}, "ground_state": {"method": "r²SCAN+rVV10", "program": "dft", "energy_above_hull_meV_per_atom": 0, "magnetic_order": "none"}, "notes_on_the_results": {"notes": ["The undoped crystal's own electrons and holes change the coefficient by 10 μV/K or more up to 10¹⁸ per cm³ at 900 K, and the second set's often at heavier doping and lower temperature too. Those values hang on the gap, and on giving electrons and holes the same relaxation time. r²SCAN usually makes a gap too narrow. HSE06 gives these bands a gap of 1.56 eV.", "The bands have a gap of 1.19 eV, against a gap of 1.22 eV without spin–orbit coupling.", "The sums count the calculated bands' states within 1.2 eV of the band edges, with BoltzTraP2's limit on the Fermi function's argument (fd._FD_XMAX) set to 60. For the second set, our script finds the mean squared velocity at each energy in bins of 0.005 meV, on up to eight randomly shifted k-meshes.", "BoltzTraP2 interpolated the bands from 881 k-points that symmetry leaves distinct, and misses further points near the edges by about 1 meV. The crystal's lattice planes lie up to 14.1 Å apart, so each k-point near a band edge was put on a line of 16 across the zone, at right angles to those planes. As a check, the sums were repeated with lines of half as many, and with a Fourier series that is smoother from one line to the next, each time with other random shifts. That changes the given tables of Seebeck coefficients and conductivities by 3% or less, with a coefficient's size taken as at least 86 μV/K and at most 500.", "The undoped values hang on the gap, and the coefficient above all on the assumption that electrons and holes have the same relaxation time. At 600 and 900 K the two sets disagree even in its sign, so the bands alone don't settle it. At 600 K they hold only for a perfect crystal, since a real one's defects can outnumber so few carriers. At 300 K so few carriers cross the gap that they aren't given.", "The remaining notes are on the crystal's structure and ground state.", "Learned potentials relaxed some other structures of this formula and put them higher, and DFT didn't calculate them, so one may still be lower.", "Spin–orbit coupling narrows the gap in r²SCAN+rVV10 little, if at all. In our tests on such compounds of Pb, Bi or Po, that gap was typically 20 to 30% narrower than HSE06's, which may itself be too wide."]}, "run_times": {"this_property": ["r²SCAN single point, 2 runs (20 atoms): 19 s (20 k-points) and 36 s (84 k-points) on 4 vCPUs (AMD EPYC).", "r²SCAN single point with band energies, 3 runs (20 atoms, 20 k-points): from 9 s (bands at 30 k-points) to 20 s (bands at 92 k-points) on 16 vCPUs (AMD EPYC), summing to 40 s.", "r²SCAN single point with band energies (20 atoms, 20 k-points, bands at 18 k-points): 19 s on 4 vCPUs (AMD EPYC).", "r²SCAN+SOC single point with band energies, 4 runs (20 atoms, 20 k-points): from 15 s (bands at 14 k-points) to 1.9 min (bands at 169 k-points) on 16 vCPUs, summing to 3.9 min.", "r²SCAN+SOC single point with band energies, 3 runs (20 atoms, 20 k-points, bands at 202 k-points): 96 s to 5.4 min each on 16 vCPUs (Intel Xeon), summing to 11 min.", "BoltzTraP2, band interpolation and Boltzmann transport, 3 runs (20 atoms, 20 bands): from 18 s (470 irreducible k-points) to 22 s (881 irreducible k-points) on 4 vCPUs, summing to 62 s.", "Together these used 4.4 vCPU-hours."]}}